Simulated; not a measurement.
{"title": "SiF₄ leaving (*Si)SiF₃, with a neighbour's F, on Si₀.₅Ge₀.₅(100)-(2×1), with one F on each dimer atom (after 2 F₂), at site 6", "sort": "elimination of a saturated product", "process": "chemical etching, by neutral molecules or atoms in a vacuum, with no ions, light or solvent", "equation": "(*Si)SiF₃ + *Ge–F → *Si–*Ge + SiF₄(g), where the two that stay were already bonded before the step", "notation": "A star marks an atom that is bound to the rest of the solid, a dot a dangling bond, and (g) one molecule or atom in the gas.", "surface": "Si₀.₅Ge₀.₅(100)-(2×1), with one F on each dimer atom. It was made from the H-ended face, with F in place of each H. The surface had already been through (*GeF)(*Si)₂SiF + F₂(g) → (*Si)₂SiF₂ + *GeF₂. Then came (*Si)₂SiF₂ + F₂(g) → (*Si)SiF₃ + *SiF. Each earlier step gave the lowest such product that a search found, whatever its barrier.", "series": [{"series": "A surface atom takes a neighbour's end group (the atom's end groups: F₃; the atom's bonds to the solid: 1; the earlier steps: 2 × F₂; the group that moves: F)", "what_changes": "the surface and its site", "here": "Si₀.₅Ge₀.₅(100)-(2×1), with one F on each dimer atom; site 6; (*Si)SiF₃"}, {"series": "A surface atom takes a neighbour's end group (the surface: Si₀.₅Ge₀.₅(100)-(2×1), with one X on each dimer atom; the site: atom 55, (*Si)SiX₃; the atom's end groups: X₃; the atom's bonds to the solid: 1; the earlier steps: 2 × X₂; the group that moves: X)", "what_changes": "the halogen X", "here": "F"}], "method": {"slab": "The slab was cut from the bulk crystal, with 7 atomic layers and an H-capped back. The lowest 2 layers and their H are held. For this record DFT relaxed all but the 32 held atoms of the slab's 84 (Ge₂₈Si₂₈H₁₆F₁₂), in a periodic cell of 11.07 by 11.07 Å at 90° (1.22 nm²) that is 27.5 Å high. The cell's sides and the held atoms' places were set beforehand, with our DFT code, another plane-wave PAW code.", "dft": "Plane-wave PAW DFT in VASP 6.6.1, with a cutoff of 500 eV, a 2×2 mesh of k-points shifted from Γ by 0.5 and 0.5 of a step, Gaussian smearing of 0.01 eV and a dipole correction. Each gas is one molecule in a box, at the same cutoff. The PAW datasets are VASP's F_GW_new, Ge_GW, Ge_d, H_GW and Si, whose projectors are applied in real space on slabs. Of an element's two, the one with the d shell as valence is for its atoms in the bonds that the search named, those that leave, those bound to N, O or F before the step, and a gas's. Structures were converged on r²SCAN+rVV10's own forces, to 0.03 eV/Å unless a doubt says otherwise, by our optimiser, in which a learned potential only chooses the next point. Each energy is then a single point from a fresh start, with its total moment held at a whole number. Where a closed shell on a slab had orbitals that polarise easily, or a narrow gap, a start with opposed moments was tried too, and a triplet if that won, if the gap was narrow or, in r²SCAN+rVV10, if one atom had filled and empty levels close together. A molecule with a small gap was tried at other total moments. Other methods began from r²SCAN+rVV10's moments, and on a slab kept an open shell's total. The lowest state is given, and that search can miss a lower one. The values in HSE06-D3(BJ), rev-vdW-DF2 and RPBE are such single points on r²SCAN+rVV10's structures, and not those methods' own minima or saddles. RPBE has no dispersion term, so can put a state that dispersion binds, as it does a large adsorbed molecule, far too high. Short launches in RPBE start each run, seed its spins, and print the charges of r²SCAN+rVV10's orbitals, which they then hold still. Their energies and forces, of which VASP can warn, aren't used. HSE06's exact exchange is on VASP's coarser grid (PRECFOCK = Fast), which by an estimate puts about 1% of such cases off by 0.02 to 0.05 eV, or over 10% of a small value.", "search": "Paths were searched with the potential PET-MAD (PET-MAD-S 1.6, learned from r²SCAN without spin), with D3(BJ) added. From 2 choices of reacting atoms it relaxed 95 poses with the bonds half made, tried to climb from 3 of them to saddles, and drove the bonds from 10 other starts, and found 11 paths, repeats included. 7 of the lowest paths were then tried in DFT. The record gives the lowest, preferring those without side reactions. Each saddle has a negative curvature in DFT, and was followed down on both sides. A lower path, or another reaction altogether, may exist. Beside those counts, a second search from 23 new starts, with another learned potential, offered DFT two further paths. The path that is given came from it. The lowest product was also sought by a second search, from new starts.", "clusters": "A value “on a cluster” is the slab's in HSE06-D3(BJ), plus the named method's less HSE06-D3(BJ)'s on H12F4Ge4Si4, which is cut from each structure around the reacting atoms, with H on its 12 cut bonds. A gas is its own cluster. Those runs are PySCF's, all-electron and scalar-relativistic (X2C), with density fitting and no counterpoise correction. The functionals are in x2c-TZVPPall with added diffuse functions, and the VV10 and rVV10 terms are evaluated on densities that were converged without them. Whatever the cluster leaves out, such as most of a molecule's binding by dispersion, stays the hybrid's. As a test of the cut, the change from r²SCAN+rVV10 to HSE06-D3(BJ) in the barrier differs by 0.04 eV between cluster and slab, or 5% of that value. In six steps of deposition, ωB97M-V's values on a cluster lay a mean 0.07 eV (6%) from its values on the whole slab in our DFT code, mostly binding more, and 0.19 eV (25%) for one adsorption.", "zero_point_terms": "They are harmonic, from the vibrations of 11 atoms at and around the reacting bonds, with all the others held. DFT's are from central differences of 0.03 Å, which soften the turning of an X–H, so that a free H₂'s or HF's reads up to about 200i cm⁻¹. "}, "known_errors": ["Against seven measured activation energies of eliminations from silanes, halodisilanes and germanes in the gas, r²SCAN+rVV10 with zero-point terms was off by 0.18 eV on average (8%), and missed our mark on the changes between like reactions (0.28 eV off, or about 100% of their mean size). On those molecules ωB97M-V (7%) and CCSD(T) (5%) met our marks. Taking SiF₂, SiCl₂, GeCl₂ or GeBr₂ out of a whole dimer on a perfect (100) terrace needed about twice the energy that their measured desorption temperatures imply (2.1 eV or 93% more, for an assumed prefactor of 10¹⁴ per second), which missed our mark, so a real face probably loses them by another route. These checks, and any counts of repeated searches, are from calculations in our DFT code, another code. The quickest 26 of 28 steps that were searched afresh in both codes had the same sort of outcome, though in one a search found only a part of the path. Their r²SCAN+rVV10 barriers and other energies differed by a mean 0.018 eV (under 2%), and by at most 0.05 eV but for two reaction energies (0.13 and 0.28 eV), whose searches probably found different products. The other 2 weren't compared.", "In a random 44 steps with a whole barrier, a harder search from another seed moved that by a mean 0.04 eV (3%), and lowered no highest saddle by over 0.05 eV, but in two it found only a barrier 0.3 or 0.5 eV (5 or 48%) higher. Of eight with a partial or stray path, it lowered one by 1.05 eV (75% of those barriers' mean). Of 11 with no barrier, it gave a saddle in one. ", "Energies are electronic ones, extrapolated to no smearing, with no zero-point, thermal or entropy terms and no spin–orbit coupling. They hold for this slab and coverage, and the slab's size wasn't varied for this case.", "A surface that earlier steps prepared may not be in its lowest form. ", "The earlier steps leave the group in a pit, where its neighbours' new atoms can press on it, and its leaving relieves that strain. "], "doubts": ["The alloy is one random arrangement, with each layer half Ge and every dimer Si–Ge, whereas Ge gathers at a real face.", "Some of these results are doubtful; see the notes after them."], "reacting_bonds": {"mechanism_searched": "The reacting Si atom takes F from a nearby atom, and leaves. The two atoms that lose a bond are free to join.", "site_and_mechanism": "from a nearby atom", "bonds_to_form": ["Si55–F74"], "bonds_to_break": ["Ge50–F74", "Si55–Si47"], "pairs_that_the_search_drew_together": ["Ge50–Si47"]}, "outcome": "One saddle was found on the path.", "values": [{"quantity": "barrier", "definition": "The energy of the saddle less that of the surface before the step.", "eV": {"r²SCAN+rVV10": 0.98, "HSE06-D3(BJ)": 1.0, "rev-vdW-DF2": 0.88, "RPBE": 0.79, "ωB97M-V on a cluster": 0.92}, "agreement": "The slab's 3 methods with dispersion span 0.12 eV, or 12% of r²SCAN+rVV10's value.", "zero_point_term_to_add_eV": {"r²SCAN+rVV10": -0.02}}, {"quantity": "reverse barrier", "definition": "The energy of the saddle less that of the path's end.", "eV": {"r²SCAN+rVV10": 0.89, "HSE06-D3(BJ)": 1.0, "rev-vdW-DF2": 0.92, "RPBE": 1.21, "ωB97M-V on a cluster": 0.95}, "agreement": "The slab's 3 methods with dispersion span 0.11 eV, or 12% of r²SCAN+rVV10's value.", "zero_point_term_to_add_eV": {"r²SCAN+rVV10": -0.01}}, {"quantity": "reaction energy", "definition": "The energy of the products apart less that of the surface before the step. It's negative where the step releases energy. The surface after is the lowest of 2 relaxed forms.", "eV": {"r²SCAN+rVV10": -0.02, "HSE06-D3(BJ)": -0.09, "rev-vdW-DF2": -0.32, "RPBE": -1.28, "ωB97M-V on a cluster": -0.14}, "agreement": "The slab's 3 methods with dispersion agree on the sign, and span 0.30 eV.", "zero_point_term_to_add_eV": {"r²SCAN+rVV10": -0.03}}, {"quantity": "reaction energy before anything leaves", "definition": "The energy of the path's end less that of the surface before the step.", "eV": {"r²SCAN+rVV10": 0.09, "HSE06-D3(BJ)": 0.0, "rev-vdW-DF2": -0.04, "RPBE": -0.42, "ωB97M-V on a cluster": -0.03}, "agreement": "The slab's 3 methods with dispersion disagree on the sign, and span 0.13 eV. RPBE, without dispersion, has the opposite sign to r²SCAN+rVV10.", "zero_point_term_to_add_eV": {"r²SCAN+rVV10": 0.0}}, {"quantity": "desorption energy of what leaves", "definition": "The energy of the products apart less that of the path's end. It includes the surface's relaxation afterwards, and no barrier to it was searched for.", "eV": {"r²SCAN+rVV10": -0.11, "HSE06-D3(BJ)": -0.09, "rev-vdW-DF2": -0.28, "RPBE": -0.86, "ωB97M-V on a cluster": -0.11}, "agreement": "The slab's 3 methods with dispersion agree on the sign, and span 0.19 eV, or 173% of r²SCAN+rVV10's value. RPBE, without dispersion, has the same sign as r²SCAN+rVV10.", "zero_point_term_to_add_eV": {"r²SCAN+rVV10": -0.02}}], "rate_constants": {"about": "log₁₀ of rates in s⁻¹ over one saddle at one site, by harmonic transition-state theory. Each takes its method's energies, and r²SCAN+rVV10's quantum vibrations of the atoms that the zero-point terms cover, with those under 50 cm⁻¹ raised to that. The spread is that of the methods with dispersion. It isn't the whole error, since tunnelling, other paths, anharmonic motion and the other atoms' entropy are left out. None is given where a barrier is too low for the theory, or from a molecule that the method binds by under 3kT. They haven't been checked against measurements, and aren't rates of growth or etching.", "tables": [{"of": "From the surface before the step over the saddle.", "rates": [{"celsius": 25, "log10_per_second": {"r²SCAN+rVV10": -3.8, "HSE06-D3(BJ)": -4.1, "rev-vdW-DF2": -2.1, "RPBE": -0.6, "ωB97M-V on a cluster": -2.7}, "spread_in_decades": 2.0}, {"celsius": 250, "log10_per_second": {"r²SCAN+rVV10": 3.3, "HSE06-D3(BJ)": 3.1, "rev-vdW-DF2": 4.3, "RPBE": 5.1, "ωB97M-V on a cluster": 3.9}, "spread_in_decades": 1.2}, {"celsius": 600, "log10_per_second": {"r²SCAN+rVV10": 7.0, "HSE06-D3(BJ)": 6.9, "rev-vdW-DF2": 7.6, "RPBE": 8.1, "ωB97M-V on a cluster": 7.4}, "spread_in_decades": 0.7}]}]}, "notes": ["A separate search over sites and conformers found no product of this equation alone that lies more than 0.05 eV below this path's."], "states": {"about": "All of these are r²SCAN+rVV10's, unless a key names another method. An atom's number is its place in the cell, and a bonded neighbour is any atom within about 1.3 times the sum of the covalent radii, which at a saddle can be a mere contact. Energies count from the surface before the step, with any arriving gas far away. An imaginary wavenumber is from DFT's curvature along a direction that the optimiser's model gave, so its size is roughly a lower limit. A slab's gap and edges are those of the whole thin slab at its k-points, surface states and underside included, so they aren't the material's own. Those points omit Γ, so they can overstate even the slab's gap, and serve only to compare states. Where a molecule has no bound empty level, its LUMO is a state of its box. The dipole is the whole cell's, and is positive where its positive end is on top. Bader's charges are left out where their basins were doubtful, and on a slab with covalent bonds between like atoms, where their signs can mislead. Hirshfeld's are on another scale, and are usually several times smaller. ", "in_order": [{"state": "the surface before the step", "is": "a minimum", "energy_eV": 0.0, "lengths_Å": {"Si55–F74": 3.32, "Ge50–F74": 1.75, "Si55–Si47": 2.33, "Ge50–Si47": 2.39}, "bonded_neighbours_Å": {"Si47": "Si55 2.33, Ge50 2.39, Ge39 2.39, Ge38 2.41", "Ge50": "F74 1.75, Si42 2.37, Si47 2.39, Si53 2.46", "Si55": "F81 1.56, F79 1.58, F83 1.60, Si47 2.33", "F74": "Ge50 1.75"}, "hirshfeld_charges_e": {"Si47": 0.01, "Ge50": 0.18, "Si55": 0.47, "F74": -0.22}, "gap_eV": {"r²SCAN+rVV10": 1.64, "HSE06-D3(BJ)": 2.07}, "band_edges_from_the_vacuum_eV": {"r²SCAN+rVV10": {"highest_filled": -7.15, "lowest_empty": -5.5}, "HSE06-D3(BJ)": {"highest_filled": -7.49, "lowest_empty": -5.42}}, "dipole_e_Å": -1.47}, {"state": "the path's start", "is": "a minimum", "energy_eV": 0.0, "lengths_Å": {"Si55–F74": 3.28, "Ge50–F74": 1.75, "Si55–Si47": 2.33, "Ge50–Si47": 2.39}}, {"state": "the saddle", "is": "a saddle", "energy_eV": 0.98, "lengths_Å": {"Si55–F74": 1.8, "Ge50–F74": 1.99, "Si55–Si47": 2.58, "Ge50–Si47": 2.33}, "angles_deg": {"Ge50–F74–Si55": 114, "Si47–Si55–F74": 80}, "bonded_neighbours_Å": {"Si47": "Ge50 2.33, Ge39 2.39, Ge38 2.40, Si55 2.58", "Ge50": "F74 1.99, Si47 2.33, Si42 2.33, Si53 2.43", "Si55": "F83 1.58, F81 1.59, F79 1.62, F74 1.80, Si47 2.58", "F74": "Si55 1.80, Ge50 1.99"}, "hirshfeld_charges_e": {"Si47": -0.02, "Ge50": 0.13, "Si55": 0.52, "F74": -0.12}, "gap_eV": {"r²SCAN+rVV10": 1.59, "HSE06-D3(BJ)": 2.01}, "dipole_e_Å": -1.47}, {"state": "the path's end", "is": "a minimum", "energy_eV": 0.09, "lengths_Å": {"Si55–F74": 1.57, "Ge50–F74": 3.04, "Si55–Si47": 4.08, "Ge50–Si47": 2.29}, "bonded_neighbours_Å": {"Si47": "Ge50 2.29, Ge39 2.41, Ge38 2.42", "Ge50": "Si47 2.29, Si42 2.35, Si53 2.43", "Si55": "F81 1.55, F83 1.56, F79 1.57, F74 1.57", "F74": "Si55 1.57"}, "hirshfeld_charges_e": {"Si47": -0.01, "Ge50": 0.07, "Si55": 0.67, "F74": -0.16}, "gap_eV": {"r²SCAN+rVV10": 1.06, "HSE06-D3(BJ)": 1.43}, "dipole_e_Å": -1.09}, {"state": "the surface after the step", "is": "a minimum", "lengths_Å": {"Ge50–Si47": 2.36}, "bonded_neighbours_Å": {"Si47": "Ge38 2.35, Ge50 2.36, Ge39 2.40", "Ge50": "Si47 2.36, Si53 2.51, Si42 2.51"}, "hirshfeld_charges_e": {"Si47": 0.11, "Ge50": 0.02}, "gap_eV": {"r²SCAN+rVV10": 1.22, "HSE06-D3(BJ)": 1.63}, "band_edges_from_the_vacuum_eV": {"r²SCAN+rVV10": {"highest_filled": -6.81, "lowest_empty": -5.59}, "HSE06-D3(BJ)": {"highest_filled": -7.11, "lowest_empty": -5.48}}, "dipole_e_Å": -1.26}, {"state": "the leaving gas", "is": "a molecule of SiF₄", "lengths_Å": {"Si55–F74": 1.56}, "bonded_neighbours_Å": {"Si55": "F81 1.56, F79 1.56, F74 1.56, F83 1.56", "F74": "Si55 1.56"}, "hirshfeld_charges_e": {"Si55": 0.7, "F74": -0.17}, "homo_lumo_gap_eV": {"r²SCAN+rVV10": 10.5, "HSE06-D3(BJ)": 11.51}}]}, "structures": {"about": "Positions in Å of the reacting groups and the atoms that hold them, with the vacuum along +z. The minima and saddles are r²SCAN+rVV10's. The slab is periodic in its plane, so two bonded atoms may be printed a cell apart.", "the path's start": "Ge38 11.09 8.44 12.52; Ge39 8.26 11.03 12.58; Si42 6.88 6.78 13.84; Si47 9.57 9.60 13.98; Ge50 8.70 7.66 15.07; Si53 10.49 5.99 15.18; Si55 9.77 10.95 15.88; F74 8.31 8.13 16.71; F79 10.11 12.48 15.55; F81 8.28 11.02 16.40; F83 10.71 10.47 17.03", "the saddle": "Ge38 11.10 8.42 12.51; Ge39 8.32 11.01 12.61; Si42 6.80 6.76 13.84; Si47 9.67 9.62 14.02; Ge50 8.75 7.62 14.77; Si53 10.50 5.97 15.15; Si55 9.47 10.18 16.52; F74 8.58 8.61 16.49; F79 9.24 11.68 15.98; F81 8.74 10.43 17.91; F83 10.95 9.81 16.92", "the path's end": "Ge38 11.06 8.33 12.48; Ge39 8.38 11.01 12.64; Si42 6.91 6.88 13.86; Si47 9.92 9.79 14.04; Ge50 8.92 7.81 14.62; Si53 10.52 6.05 15.11; Si55 8.10 10.10 17.68; F74 7.37 8.88 17.01; F79 8.26 11.21 16.59; F81 7.28 10.63 18.89; F83 9.51 9.63 18.15"}, "notes_on_the_results": {"doubts": ["The products apart lie below the path's end, so the surface or the molecule has rearranged, and the desorption energy is no plain binding energy."]}, "run_times": ["search for the lowest product with the learned potential PET-MAD and D3(BJ), 3 runs (82 to 84 atoms): 126 to 322 s each on 16 vCPUs (AMD EPYC, Intel Xeon).", "relaxations with the learned potential PET-MAD and D3(BJ) (84 atoms): 213 s on 8 vCPUs (AMD EPYC).", "search for the step's paths with the learned potential PET-MAD and D3(BJ) (84 atoms): 1,346 s on 16 vCPUs (AMD EPYC).", "starts for a second search with the learned potential PET-MAD and D3(BJ) (84 atoms): 224 s on 8 vCPUs (AMD EPYC).", "searches for saddles and their ends with a learned potential, and not DFT (84 atoms): 32 s on one shared H100.", "single points on a second search's paths with the learned potential PET-MAD and D3(BJ) (84 atoms): 126 s on 4 vCPUs (AMD EPYC).", "first guesses at the step's saddles with the learned potential PET-MAD and D3(BJ) (84 atoms): 360 s on 16 vCPUs (AMD EPYC).", "relaxations with a learned potential, and not DFT (79 atoms): 5 s on one shared H100.", "checks of the proposed structures with the learned potential PET-MAD and D3(BJ) (84 atoms): 38 s on 8 vCPUs (AMD EPYC).", "single points of a molecule or a capped cluster in HSE06-D3(BJ), ωB97M-V, r²SCAN+rVV10, in a triple-zeta basis, in PySCF, 4 runs (19 to 24 atoms): 159 to 506 s each on 16 vCPUs (AMD EPYC, Intel Xeon).", "single points of a molecule or a capped cluster in HSE06-D3(BJ), ωB97M-V, r²SCAN+rVV10, in a triple-zeta basis, in PySCF (5 atoms): 41 s on 8 vCPUs (Intel Xeon)."]}